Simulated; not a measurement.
{"formula": "La3CuO6", "space_group": "Cmc2_1", "property": "piezoelectric response", "method": {"name": "r²SCAN, from the Berry phases and stresses of strained cells, the Born charges and the vibrations at Γ, at 0 K, with those charges from Berry phases, and with the electronic permittivity in HSE06, in its magnetic order", "program": "dft", "known_error": "In our tests of r²SCAN on three crystals like wurtzite, d₃₃ was 2 to 20% from the measured one, and a soft crystal's coefficients, or those whose electrons' and atoms' parts largely cancel, can be much further off; none of those tests was on a magnet."}, "notes": ["Perturbation theory here doesn't take r²SCAN with spin, so the electronic permittivity, on which k² and g rest in part, is HSE06's. In our tests HSE06's electronic permittivity was 5% below the measured one in MnO, and 7 to 25% below PBEsol+U's in four oxides.", "The coefficients are the independent ones of one domain, in Voigt's notation, with x along a and y in the plane of a and b. e is for a held strain, and d for a free crystal. Both change sign in the inverted crystal.", "The remaining notes are on the crystal's structure and ground state.", "r²SCAN can choose the wrong magnetic order, or give one to a crystal that really has none."], "caution": "Some of these results are doubtful; see the notes after them.", "structure": {"cell": {"a": 9.367, "b": 11.782, "c": 5.731}, "sites": [["La", "4a", 0, 0.1058, 0], ["La", "8b", 0.1941, 0.3924, 0.036], ["Cu", "4a", 0, 0.3112, 0.5675], ["O", "4a", 0, 0.2865, 0.2427], ["O", "4a", 0, 0.4522, 0.7315], ["O", "8b", 0.1499, 0.2424, 0.7395], ["O", "8b", 0.159, 0.0108, 0.2718]], "relaxed_in": "r²SCAN", "starting_structure": "a calculated one from the Alexandria database"}, "values": {"largest_longitudinal_e_C_per_m2": 0.17, "largest_longitudinal_d_pC_per_N": 0.7, "largest_shear_d_pC_per_N": 2.2, "size_of_hydrostatic_d_pC_per_N": 2.5, "largest_longitudinal_g_mV_m_per_N": 4.4, "largest_thickness_coupling_k2_percent": 0.1, "largest_shear_thickness_coupling_k2_percent": 0.2, "largest_clamped_film_e31f_C_per_m2": 0.38, "largest_harvesting_figure_GPa": 0.83, "e_C_per_m2": {"e15": 0.06, "e24": 0.04, "e31": -0.25, "e32": -0.43, "e33": -0.13}, "d_pC_per_N": {"d15": 2.1, "d24": 1.4, "d31": -0.7, "d32": -2.5, "d33": 0.6}, "elastic_constants_GPa": {"C11": 180, "C12": 72.2, "C13": 83.8, "C22": 175, "C23": 84.0, "C33": 222, "C44": 28.8, "C55": 30.2, "C66": 31.6}}, "ground_state": {"method": "r²SCAN", "program": "dft", "energy_above_hull_meV_per_atom": 85, "magnetic_order": "ferromagnetic"}, "notes_on_the_results": {"notes": ["The longitudinal e is largest in size along (x, y, z) = (0.00, 0.69, 0.73), at −0.17 C/m². Of that, +0.06 comes from the electrons with the atoms held, and −0.23 from the atoms' shifts, which follow the vibration at 280 cm⁻¹ (87% O, by kinetic energy).", "A plate's most nearly longitudinal thickness vibration has a coupling k² of up to 0.1%, with the plate's normal along (x, y, z) = (0.00, 0.79, 0.61). Along it, the static permittivity with the cell held is 17.8, and the stiffness against stretching is 166 GPa. A shear thickness vibration's k² is up to 0.2%, with the normal along (x, y, z) = (0.00, 0.55, 0.84). Its motion is along (x, y, z) = (0.00, 0.91, −0.41), with an e of 0.13 C/m² in size and a stiffness at zero field of 49.3 GPa. The static permittivity along that normal is 18.9.", "In a film that its substrate holds in the plane, the transverse coefficient e₃₁,f, which is the charge on its faces for a stretch in the plane, is up to 0.38 C/m² in size, with the film's normal along c. With that normal, e₃₁,f is −0.38 C/m² for a stretch along (x, y, z) = (0.00, 1.00, 0.00), against −0.20 for one across that. Of the −0.38, −0.31 comes from the electrons with the atoms held, and −0.07 from the atoms' shifts, to which the vibration at 144 cm⁻¹ (75% La, 13% O and 12% Cu, by kinetic energy) gives −0.20. The harvesting figure e₃₁,f²/ε is up to 0.83 GPa, with the normal along c, where the film's relative permittivity is 19.8.", "In size, the largest longitudinal d is 0.7 pC/N, along (x, y, z) = (0.65, 0.00, 0.76). The largest voltage coefficient g of a plate with electrodes on its faces, which is d over the free crystal's permittivity, both along its normal, is 4.4 mV m/N, along (x, y, z) = (0.69, 0.00, 0.72). The largest shear coefficient of any cut is 2.2 pC/N in size, with the field along (x, y, z) = (0.00, 0.69, 0.73), and the shear in a plane that contains the field. The hydrostatic coefficient, which is the polarisation that an equal pressure on all sides gives, is 2.5 pC/N in size. For a field along the polar axis, in whichever sense gives the larger result, the least of the three principal strain coefficients is −0.6 pC/N. That is no further from zero than its error of 0.8 pC/N, so its sign isn't settled.", "For comparison, the crystal was relaxed again and calculated wholly in PBEsol, with a U of 7 eV on Cu. Its volume there is 2.2% smaller. Its gap on the k-mesh is then 0.35 eV. That gives a largest longitudinal e of 0.60 C/m² and d of 5.6 pC/N. That relaxation, and any run in PBEsol with phonons or Berry phases, count in this record's times, but not in its values.", "The remaining notes are on the crystal's structure and ground state.", "Another structure of this formula, one from OQMD in space group P2/m, lies 83 meV per atom below the crystal.", "Without a U, the gap in r²SCAN of a compound with moments on an open d shell can be several times too narrow."]}, "run_times": {"this_property": ["r²SCAN finite-difference Γ-point phonons with their ground state (20 atoms, 120 k-points, spin-polarised): 18 min on 16 vCPUs (Intel Xeon).", "r²SCAN single point with Berry-phase polarisation, 42 runs (20 atoms, spin-polarised): from 30 s (175 k-points) to 2.5 min (288 k-points) on 16 vCPUs, summing to 55 min.", "HSE06 single point (20 atoms, 32 k-points, spin-polarised): 61 s on 16 vCPUs (AMD EPYC).", "HSE06 DFPT permittivity and Born charges with their ground state (20 atoms, 32 k-points, further k-points of its own for the field's response, spin-polarised): 13 min on 32 vCPUs (Intel Xeon).", "PBEsol+U single point, 8 runs (20 atoms, spin-polarised): from 15 s (16 k-points, light settings) to 85 s (128 k-points) on 4 vCPUs (Intel Xeon), summing to 5.5 min.", "PBEsol+U search for the lowest filling of the orbitals, 2 runs (20 atoms, 8 k-points, spin-polarised, light settings): 22 to 95 s each on 4 vCPUs (Intel Xeon).", "PBEsol+U relaxation (20 atoms, 54 k-points, spin-polarised, 6 steps): 30 s on 16 vCPUs (Intel Xeon).", "PBEsol+U single point with band energies, 3 runs (20 atoms, 120 k-points, spin-polarised): from 26 s (bands at 29 k-points) to 50 s (bands at 22 k-points) on 16 vCPUs, summing to 2.0 min.", "PBEsol+U DFPT Γ-point phonons, permittivity and Born charges with their ground state (20 atoms, 120 k-points, further k-points of its own for the field's response, spin-polarised): 5.7 min on 16 vCPUs (Intel Xeon).", "PBEsol+U single point with Berry-phase polarisation, 7 runs (20 atoms, 288 k-points, spin-polarised): 42 to 98 s each on 16 vCPUs, summing to 7.7 min.", "Together these used 32 vCPU-hours."]}}